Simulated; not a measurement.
{"formula": "CsUIrO6", "space_group": "Imma", "property": "band gap", "method": {"name": "HSE06, without phonons or spin–orbit coupling", "program": "The DFT code (and the DFT code for the ground state's spin–orbit coupling)", "known_error": "In our one test on a magnet of a 4d or 5d metal HSE06's gap was about 2 eV wider than the measured one, and in 44 magnetic insulators of 3d metals it missed by 0.7 eV on average."}, "notes": ["Spin–orbit coupling, which is left out, may narrow this gap, as it does those of UO₃'s forms by 0.4 to 1.0 eV (Wei et al., 2025).", "Without it, HSE06's gaps for four of those are 0.3 to 1.3 eV wider than the measured ones.", "HSE06 with spin–orbit coupling isn't set up here for magnets.", "An atomic sphere holds only a third to three quarters of a 4d or 5d ion's spin.", "The remaining notes are on the crystal's structure and ground state.", "The ground state's two gaps alone don't show whether spin–orbit coupling has inverted the bands.", "The magnetic orders were compared without spin–orbit coupling, which is strong on Ir, and can change which is lowest.", "r²SCAN can choose the wrong magnetic order, or give one to a crystal that really has none."], "caution": "Some of these results are doubtful; see the notes after them.", "values": {"band_gap_eV": 1.14, "gap_type": "direct", "valence_top_at": "Γ", "conduction_bottom_at": "Γ", "least_direct_gap_eV": 1.14, "band_gap_with_spin_orbit_eV": null, "sizes_of_the_largest_moments_within_atomic_spheres_μB": {"Ir": 0.67}}, "structure": {"cell": {"a": 7.192, "b": 7.871, "c": 10.664}, "sites": [["Cs", "4e", 0, 0.25, 0.6162], ["U", "4a", 0, 0, 0], ["Ir", "4c", 0.25, 0.25, 0.25], ["O", "4e", 0, 0.25, 0.2922], ["O", "4e", 0, 0.25, 0.9244], ["O", "16j", 0.2047, 0.0727, 0.1232]], "relaxed_in": "r²SCAN", "starting_structure": "a calculated one from the Alexandria database"}, "ground_state": {"method": "r²SCAN", "program": "The DFT code, and the DFT code for spin–orbit coupling, in r²SCAN's locally collinear form", "energy_above_hull_meV_per_atom": 18, "band_gap_eV": 0.08, "band_gap_with_spin_orbit_eV": 0.08, "magnetic_order": "antiferromagnetic"}, "notes_on_the_results": {"notes": ["HSE06 can hold up moments and open a false gap in a compound of a 4d or 5d metal that is really a metal, as many ruthenates and molybdates are.", "The remaining notes are on the crystal's structure and ground state.", "The two runs' gaps are 0.08 eV with the coupling and 0.09 eV without it. The gap with the coupling is given as it stands, so its difference from the ground state's own gap includes the change of PAW data.", "With spin–orbit coupling, Ir's spin density can point many ways within each atom, and r²SCAN has no unique form for that. The run with it takes the locally collinear form, which follows the spin's direction at each point. The gap and Ir's spin can depend strongly on that choice, and on the code. The projected form, which is the DFT code's default and takes only the spin along one axis, tends to give narrower gaps, and the multicollinear form wider ones. None is known to be the most accurate."]}, "run_times": {"this_property": ["HSE06 single point with band energies, 2 runs (18 atoms, 3×3×3 k-mesh, spin-polarised): 8.0 min (bands at 4 k-points) and 10 min (bands at 8 k-points) on 16 vCPUs (Intel Xeon)."]}}